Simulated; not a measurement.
{"formula": "Sc3Zr3FeTe2", "space_group": "P-62m", "property": "Bader charges", "method": {"name": "r²SCAN, with Bader's analysis of the density", "program": "our DFT code", "known_error": "In our tests on over 100 crystals, our DFT code's and VASP's mean charges of an element differed by 0.01 e in the median, and by about 0.3 e at most, in perchlorates, where our DFT code's match a calculation with all the electrons."}, "notes": ["A Bader charge is not an oxidation state: in a salt it's usually smaller, and in an alloy it also counts how the atoms share the space.", "Our own script averages the atoms' charges, and gives any maximum of the density on a bond between two like atoms of a non-metal or metalloid to those atoms.", "Electrons between the atoms, as in an electride, count as an atom's unless the density has a maximum there.", "The values leave out spin–orbit coupling.", "The remaining notes are on the crystal's structure and ground state.", "A non-collinear magnetic order, of which none was calculated, may be lower.", "r²SCAN can give a metal moments that are too large, or that the real one lacks, and can choose the wrong order."], "caution": "The crystal's structure or ground state is in some doubt; see the notes after the results.", "structure": {"cell": {"a": 7.791, "c": 3.731}, "sites": [["Sc", "3f", 0.396, 0, 0], ["Zr", "3g", 0.7629, 0, 0.5], ["Fe", "1a", 0, 0, 0], ["Te", "2d", "1/3", "2/3", 0.5]], "relaxed_in": "r²SCAN", "starting_structure": "a calculated one from the Open Quantum Materials Database"}, "values": {"mean_charges_e": {"Sc": 1.31, "Zr": 0.65, "Fe": -2.39, "Te": -1.75}, "mean_basin_volumes_Å3": {"Sc": 13.4, "Zr": 20.6, "Fe": 25.5, "Te": 34.3}}, "ground_state": {"method": "r²SCAN", "program": "our DFT code", "energy_above_hull_meV_per_atom": 35, "magnetic_order": "antiferromagnetic"}, "notes_on_the_results": {"notes": ["The remaining notes are on the crystal's structure and ground state.", "In its magnetic order, a distortion shifts atoms by up to 0.04 Å, which is averaged out in the structure that is given."]}, "run_times": {"this_property": ["Our DFT code, r²SCAN single point with Bader charges (36 atoms, 192 k-points, spin-polarised): 4.0 min on 16 vCPUs (AMD EPYC)."]}}